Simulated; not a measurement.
{"formula": "HfTiB4", "space_group": "Immm", "property": "relaxed structure and formation energy", "method": {"name": "r²SCAN", "program": "dft", "known_error": "On alloys and other crystals with few anions or none in our tests, it missed measured formation enthalpies by 0.05 eV per atom and volumes by 1.5% on average. Its competing phases and elements may have used any of our builds. Put on one zero, their energies agreed within 0.13 meV per atom in nine of ten, but about one magnetic run in fifty ended in another state."}, "notes": ["A learned potential took the relaxation's first steps, and DFT finished it. No distortion of lower symmetry was looked for, except any that an order of spins or orbitals brings, so the crystal may be unstable against one.", "The values with spin–orbit coupling rest on a further run, with no atom moved. All the others leave it out.", "The hull is built from a list of measured and predicted phases of these elements, in the same method. Most of those were relaxed by a learned potential and then loosely by DFT, which in a few left the potential's cell as it was.", "In our tests the cohesive energies of 22 transition metals missed by 0.4 eV per atom on average, and a compound carries its elements' errors in proportion.", "The states at the Fermi level are averaged over about 0.1 eV.", "The formation energy is relative to hcp Hf, ω-Ti (lower in r²SCAN than its usual form) and α-rhombohedral B."], "values": {"formation_energy_eV_per_atom": -1.065, "energy_above_hull_meV_per_atom": 28, "cohesive_energy_eV_per_atom": 7.03, "band_gap_eV": 0.0, "states_at_fermi_level_per_eV_per_atom": 0.11, "unenhanced_sommerfeld_coefficient_mJ_per_K2_per_mol_of_atoms": 0.25, "density_g_per_cm3": 8.06, "volume_Å3_per_atom": 9.25, "magnetic_order": "none", "formation_energy_with_spin_orbit_eV_per_atom": -1.065, "band_gap_with_spin_orbit_eV": 0.0, "states_at_fermi_level_with_spin_orbit_per_eV_per_atom": 0.11, "dimensions_of_bonding": 3, "is_polar": false, "nearest_neighbours_Å": {"B–B": 1.78, "Hf–B": 2.44, "Ti–B": 2.44}, "neighbours": {"Hf": "12 B (4 at 2.44 and 8 at 2.46 Å), 6 Ti (4 at 3.08 and 2 at 3.37 Å) and 2 Hf at 3.09 Å", "Ti": "12 B (8 at 2.44 and 4 at 2.46 Å), 6 Hf (4 at 3.08 and 2 at 3.37 Å) and 2 Ti at 3.09 Å", "B": "3 B at 1.78 Å, 3 Hf (1 at 2.44 and 2 at 2.46 Å) and 3 Ti (2 at 2.44 and 1 at 2.46 Å)"}, "lowest_mixture_of_other_formulas": [{"formula": "HfB2", "space_group": "P6/mmm", "share_of_atoms": 0.5, "formation_energy_eV_per_atom": -1.07, "structure_is_from": "the Materials Project"}, {"formula": "TiB2", "space_group": "P6/mmm", "share_of_atoms": 0.5, "formation_energy_eV_per_atom": -1.115, "structure_is_from": "the Materials Project"}], "energy_above_that_mixture_meV_per_atom": 28}, "structure": {"cell": {"a": 3.086, "b": 5.339, "c": 6.74}, "sites": [["Hf", "2a", 0, 0, 0], ["Ti", "2c", 0.5, 0.5, 0], ["B", "8l", 0, 0.3335, 0.2482]], "relaxed_in": "r²SCAN", "before_relaxation": {"source": "a calculated one from the Alexandria database", "space_group": "Immm", "cell": {"a": 3.095, "b": 5.355, "c": 6.755}, "sites": [["Hf", "2a", 0, 0, 0], ["Ti", "2c", 0.5, 0.5, 0], ["B", "8l", 0, 0.3336, 0.2481]]}}, "notes_on_the_results": {"notes": ["Another structure of this formula, one from the Materials Project in space group P6/mmm, lies 15 meV per atom below the crystal. That structure has a formation energy of −1.080 eV per atom and 9.2 Å³ per atom, and is listed with 6 atoms in its primitive cell. On its own mesh of k-points, that structure's gap is zero in r²SCAN.", "No lower state came from starting with parallel spins.", "Its electrons could fill whole bands, but these overlap the next by at least 0.91 eV."]}, "run_times": {"relaxation_and_ground_state": ["The learned potential PET-MAD, first guess at the structure, which DFT may not use (6 atoms): 12 s on 4 vCPUs (Intel Xeon).", "r²SCAN single point, 5 runs (6 atoms): from 6 s (576 k-points, light settings) to 9 s (1,728 k-points) on 4 vCPUs (AMD EPYC), summing to 38 s.", "r²SCAN relaxation (6 atoms, 720 k-points, 6 steps): 11 s on 4 vCPUs (AMD EPYC).", "r²SCAN relaxation (6 atoms, 1,728 k-points, 5 steps): 8 s on 16 vCPUs (AMD EPYC).", "r²SCAN single point with band energies (6 atoms, 864 k-points, bands at 597 k-points): 5 s on 16 vCPUs (AMD EPYC).", "r²SCAN single point with density of states (6 atoms, 360 k-points, 2,880-point k-mesh for the density of states): 9 s on 4 vCPUs (AMD EPYC).", "r²SCAN+SOC single point with density of states (6 atoms, 360 k-points, 2,880-point k-mesh for the density of states): 13 s on 16 vCPUs (AMD EPYC).", "Together these used 12 vCPU-minutes."]}}